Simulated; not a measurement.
{"formula": "GeN4H10F6", "space_group": "P2_1/c", "property": "spin–orbit splittings at the band edges", "method": {"name": "r²SCAN with spin–orbit coupling", "program": "dft", "known_error": "In our tests on 11 semiconductors with no atom heavier than tellurium, r²SCAN's split-off energies were typically 5% under the measured ones (in Carrier and Wei, arXiv:cond-mat/0403409), while its gaps are usually too narrow, and its spin splittings have had only one test against measurement (Sakano et al., arXiv:1205.3005)."}, "notes": ["The bands, and so the gap, were made self-consistent with spin–orbit coupling, with no atom moved.", "The crystal has an inversion, which with time reversal keeps every level twofold, so no band's spins are split.", "The remaining notes are on the crystal's structure and ground state.", "In a crystal of molecules, the gap in r²SCAN+rVV10 was typically 35 to 45% narrower than by G₀W₀ in our tests."], "values": {"r²SCAN_gap_without_the_coupling_eV": 5.75, "r²SCAN_gap_with_the_coupling_eV": 5.75, "valence_top_at": "Γ", "conduction_bottom_at": "Γ", "valence_spin_splitting_meV": 0, "valence_spin_splitting_coefficient_α_eV_Å": 0, "conduction_spin_splitting_meV": 0, "conduction_spin_splitting_coefficient_α_eV_Å": 0}, "structure": {"cell": {"a": 5.869, "b": 5.096, "c": 11.541, "beta": 110.27}, "sites": [["Ge", "2a", 0, 0, 0], ["N", "4e", 0.3108, 0.0994, 0.7779], ["N", "4e", 0.4102, 0.1618, 0.3419], ["H", "4e", 0.1563, 0.1427, 0.7048], ["H", "4e", 0.2672, 0.5348, 0.3332], ["H", "4e", 0.2776, 0.0798, 0.3683], ["H", "4e", 0.4344, 0.0143, 0.7405], ["H", "4e", 0.4546, 0.7171, 0.0792], ["F", "4e", 0.0787, 0.6953, 0.6376], ["F", "4e", 0.1234, 0.7487, 0.4232], ["F", "4e", 0.2934, 0.152, 0.0565]], "relaxed_in": "r²SCAN+rVV10", "starting_structure": "a calculated one from the Materials Project"}, "ground_state": {"method": "r²SCAN+rVV10", "program": "dft", "energy_above_hull_meV_per_atom": 128, "magnetic_order": "none"}, "notes_on_the_results": {"notes": ["Without the coupling, neither edge is a threefold level that lies clear of the other bands, so no split-off energy is given."]}, "run_times": {"this_property": ["r²SCAN single point (42 atoms, 32 k-points): 15 s on 4 vCPUs (AMD EPYC).", "r²SCAN single point (42 atoms, 140 k-points): 11 s on 16 vCPUs (AMD EPYC).", "r²SCAN single point with band energies, 2 runs (42 atoms, 32 k-points): 9 s (bands at 11 k-points) and 11 s (bands at 71 k-points) on 16 vCPUs.", "r²SCAN+SOC single point with band energies (42 atoms, 32 k-points, with a search for the band edges over many further k-points): 14 s on 16 vCPUs (AMD EPYC).", "Together these used 13 vCPU-minutes."]}}